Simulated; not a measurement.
{"formula": "C24H28EuLiN8S4", "space_group": "C2", "property": "electric field gradients and quadrupole couplings", "method": {"name": "r²SCAN+rVV10", "program": "dft", "known_error": "In our tests on 74 crystals, none a known magnet or with a U, 83 quadrupole couplings lay typically 10% from the measured ones, but small ones can be far off, and in four salts with nearly degenerate d orbitals Fe's Mössbauer splittings were mostly 1.6 to 3 times too large."}, "notes": ["The gradients are for atoms at rest. Vzz is the tensor's principal value of largest size. A coupling is the size of eQVzz/h, for the isotope's tabulated quadrupole moment Q (Stone, IAEA, INDC(NDS)-0833, 2021). A site's number counts its element's sites in the structure's order.", "Spin–orbit coupling is left out, which can move the gradients at and beside Eu. In our tests it moved some heavy elements' by next to nothing, and Bi's in Bi₂Se₃ by over half.", "The gradients are those of the magnetic state, whose order, uneven filling of the orbitals or slight distortion can give a site a gradient or an asymmetry that the structure's symmetry forbids. Where it makes a site's atoms differ, the largest is given. An NQR line leaves out the hyperfine field of that order, which would split it.", "Our tests had no ²H, and no ¹⁴N in a molecule. Where water or a CH₃, NH₃ or NH₄ group turns, a measured coupling is an average, and can be far smaller.", "The remaining notes are on the crystal's structure and ground state.", "r²SCAN puts Eu's filled 4f levels too high, which narrows the gap of a compound of divalent Eu or closes it, and its volume can be 5% too small. It also binds trivalent Eu too weakly, by about 0.6 eV for each Eu atom beyond its usual error, in our test against measurement.", "Beside the open 4f shell of trivalent Ce, Eu or Yb, the gap in r²SCAN+rVV10 usually opens at the 4f levels, and was 4 to 8 times too narrow in our tests on five oxides.", "r²SCAN+rVV10 can choose the wrong magnetic order, or give one to a crystal that really has none."], "caution": "Some of these results are doubtful; see the notes after them.", "structure": {"cell": {"a": 14.728, "b": 12.798, "c": 10.484, "beta": 133.79}, "sites": [["Li", "2a", 0, 0, 0], ["Eu", "2b", 0, 0.746, 0.5], ["C", "4c", 0.0278, 0.198, 0.1812], ["C", "4c", 0.0644, 0.3018, 0.2293], ["C", "4c", 0.0859, 0.8381, 0.8574], ["C", "4c", 0.0966, 0.5509, 0.8868], ["C", "4c", 0.1016, 0.167, 0.9059], ["C", "4c", 0.1093, 0.6634, 0.9324], ["C", "4c", 0.15, 0.7988, 0.1228], ["C", "4c", 0.1536, 0.6935, 0.0944], ["C", "4c", 0.1842, 0.3302, 0.3069], ["C", "4c", 0.1906, 0.8325, 0.2916], ["C", "4c", 0.2262, 0.1557, 0.3049], ["C", "4c", 0.2258, 0.441, 0.3451], ["N", "4c", 0.0776, 0.7359, 0.8151], ["N", "4c", 0.1063, 0.1248, 0.2115], ["N", "4c", 0.1106, 0.8716, 0.0013], ["N", "4c", 0.234, 0.7564, 0.651], ["H", "4c", 0.0008, 0.3592, 0.7974], ["H", "4c", 0.0248, 0.5397, 0.7441], ["H", "4c", 0.0736, 0.5062, 0.9501], ["H", "4c", 0.1048, 0.1591, 0.8052], ["H", "4c", 0.1302, 0.092, 0.9729], ["H", "4c", 0.1515, 0.9079, 0.2807], ["H", "4c", 0.1581, 0.4916, 0.327], ["H", "4c", 0.1668, 0.7737, 0.3396], ["H", "4c", 0.1695, 0.227, 0.9989], ["H", "4c", 0.182, 0.9499, 0.5208], ["H", "4c", 0.183, 0.6359, 0.1924], ["H", "4c", 0.1854, 0.5204, 0.9356], ["H", "4c", 0.2072, 0.3423, 0.6088], ["H", "4c", 0.2382, 0.4651, 0.2579], ["S", "4c", 0.0613, 0.9262, 0.7121], ["S", "4c", 0.1601, 0.5665, 0.6263]], "relaxed_in": "r²SCAN+rVV10", "starting_structure": "a measured one from the Crystallography Open Database"}, "values": {"sites": {"Li": {"Vzz_1e21_V_per_m2": -0.049, "asymmetry": 0.81, "isotope": "7Li", "quadrupole_coupling_size_MHz": 0.047, "highest_NQR_line_MHz": 0.026}, "Eu": {"Vzz_1e21_V_per_m2": null}, "C1": {"Vzz_1e21_V_per_m2": 4.13, "asymmetry": 0.46}, "C2": {"Vzz_1e21_V_per_m2": 1.55, "asymmetry": 0.3}, "C3": {"Vzz_1e21_V_per_m2": 2.62, "asymmetry": 0.31}, "C4": {"Vzz_1e21_V_per_m2": 0.86, "asymmetry": 0.46}, "C5": {"Vzz_1e21_V_per_m2": 0.78, "asymmetry": 0.51}, "C6": {"Vzz_1e21_V_per_m2": 3.95, "asymmetry": 0.52}, "C7": {"Vzz_1e21_V_per_m2": 4.06, "asymmetry": 0.47}, "C8": {"Vzz_1e21_V_per_m2": 1.48, "asymmetry": 0.36}, "C9": {"Vzz_1e21_V_per_m2": 4.02, "asymmetry": 0.53}, "C10": {"Vzz_1e21_V_per_m2": 0.75, "asymmetry": 0.51}, "C11": {"Vzz_1e21_V_per_m2": 2.61, "asymmetry": 0.33}, "C12": {"Vzz_1e21_V_per_m2": 0.96, "asymmetry": 0.54}, "N1": {"Vzz_1e21_V_per_m2": -6.52, "asymmetry": 0.28, "Vzz_axis": "at 58° to its shortest bond (to C)", "isotope": "14N", "quadrupole_coupling_size_MHz": 3.22, "highest_NQR_line_MHz": 2.64}, "N2": {"Vzz_1e21_V_per_m2": -7.12, "asymmetry": 0.19, "Vzz_axis": "at 57° to its shortest bond (to C)", "isotope": "14N", "quadrupole_coupling_size_MHz": 3.52, "highest_NQR_line_MHz": 2.81}, "N3": {"Vzz_1e21_V_per_m2": -7.19, "asymmetry": 0.18, "Vzz_axis": "at 57° to its shortest bond (to C)", "isotope": "14N", "quadrupole_coupling_size_MHz": 3.55, "highest_NQR_line_MHz": 2.83}, "N4": {"Vzz_1e21_V_per_m2": -6.51, "asymmetry": 0.3, "Vzz_axis": "at 58° to its shortest bond (to C)", "isotope": "14N", "quadrupole_coupling_size_MHz": 3.22, "highest_NQR_line_MHz": 2.65}, "H1": {"Vzz_1e21_V_per_m2": 2.94, "asymmetry": 0.09, "isotope": "2H", "quadrupole_coupling_size_MHz": 0.203, "highest_NQR_line_MHz": 0.157}, "H2": {"Vzz_1e21_V_per_m2": 2.71, "asymmetry": 0.04, "isotope": "2H", "quadrupole_coupling_size_MHz": 0.187, "highest_NQR_line_MHz": 0.143}, "H3": {"Vzz_1e21_V_per_m2": 2.81, "asymmetry": 0.05, "isotope": "2H", "quadrupole_coupling_size_MHz": 0.194, "highest_NQR_line_MHz": 0.148}, "H4": {"Vzz_1e21_V_per_m2": 2.78, "asymmetry": 0.04, "isotope": "2H", "quadrupole_coupling_size_MHz": 0.192, "highest_NQR_line_MHz": 0.146}, "H5": {"Vzz_1e21_V_per_m2": 2.79, "asymmetry": 0.06, "isotope": "2H", "quadrupole_coupling_size_MHz": 0.193, "highest_NQR_line_MHz": 0.148}, "H6": {"Vzz_1e21_V_per_m2": 2.8, "asymmetry": 0.06, "isotope": "2H", "quadrupole_coupling_size_MHz": 0.193, "highest_NQR_line_MHz": 0.148}, "H7": {"Vzz_1e21_V_per_m2": 2.82, "asymmetry": 0.05, "isotope": "2H", "quadrupole_coupling_size_MHz": 0.195, "highest_NQR_line_MHz": 0.149}, "H8": {"Vzz_1e21_V_per_m2": 2.79, "asymmetry": 0.04, "isotope": "2H", "quadrupole_coupling_size_MHz": 0.193, "highest_NQR_line_MHz": 0.147}, "H9": {"Vzz_1e21_V_per_m2": 2.78, "asymmetry": 0.03, "isotope": "2H", "quadrupole_coupling_size_MHz": 0.192, "highest_NQR_line_MHz": 0.146}, "H10": {"Vzz_1e21_V_per_m2": 2.68, "asymmetry": 0.04, "isotope": "2H", "quadrupole_coupling_size_MHz": 0.185, "highest_NQR_line_MHz": 0.141}, "H11": {"Vzz_1e21_V_per_m2": 2.93, "asymmetry": 0.09, "isotope": "2H", "quadrupole_coupling_size_MHz": 0.202, "highest_NQR_line_MHz": 0.156}, "H12": {"Vzz_1e21_V_per_m2": 2.72, "asymmetry": 0.04, "isotope": "2H", "quadrupole_coupling_size_MHz": 0.188, "highest_NQR_line_MHz": 0.143}, "H13": {"Vzz_1e21_V_per_m2": 2.78, "asymmetry": 0.04, "isotope": "2H", "quadrupole_coupling_size_MHz": 0.192, "highest_NQR_line_MHz": 0.146}, "H14": {"Vzz_1e21_V_per_m2": 2.73, "asymmetry": 0.04, "isotope": "2H", "quadrupole_coupling_size_MHz": 0.189, "highest_NQR_line_MHz": 0.144}, "S1": {"Vzz_1e21_V_per_m2": 18.4, "asymmetry": 0.42, "isotope": "33S", "quadrupole_coupling_size_MHz": 30.9, "highest_NQR_line_MHz": 15.9}, "S2": {"Vzz_1e21_V_per_m2": 18.6, "asymmetry": 0.46, "isotope": "33S", "quadrupole_coupling_size_MHz": 31.2, "highest_NQR_line_MHz": 16.1}}}, "ground_state": {"method": "r²SCAN+rVV10", "program": "dft", "energy_above_hull_meV_per_atom": 172, "magnetic_order": "ferromagnetic", "kind_of_order_is_decided_in_this_method": false}, "notes_on_the_results": {"notes": ["In 10²¹ V/m², Vzz comes out as −3.56 (asymmetry 0.60) at Eu. That isn't given as a value, since the f shell isn't half full, and this calculation can't be relied on for which of its orbitals are filled.", "By Löwdin's projections, N1's p orbital along the axis of Vzz holds 1.53 electrons, and the two across it 1.21 each on average; N2's p orbital along the axis of Vzz holds 1.59 electrons, and the two across it 1.20 each on average; N3's p orbital along the axis of Vzz holds 1.59 electrons, and the two across it 1.20 each on average. These counts move charge from anions to cations, so they compare only between sites with like neighbours, and to about 0.03 electron. In our tests such counts followed large changes of a gradient, but not always those of about 10%.", "Where the asymmetry is near 1, Vzz's sign and axis say little.", "The remaining notes are on the crystal's structure and ground state.", "Its volume ends 12% smaller than in the measured structure from which it began, which is beyond the usual error.", "The crystal's relaxation began in space group I-4 with 66 atoms in the primitive cell, and didn't keep that symmetry.", "The crystal's strongest bonds, judged by their lengths, formed separate groups or atoms before its relaxation, and now form a three-dimensional network.", "Its Eu has a moment of about 6 μB, which marks it as trivalent, or nearly so. The real trivalent ion has no moment in its ground state, since its orbital moment, which is left out here, cancels its spin. r²SCAN+rVV10 also puts its one empty majority-spin 4f level at or just above the Fermi level, which closes any real gap or makes it far too narrow.", "The magnetic order is undecided, since the lowest states are too close to rank with confidence. The spins lie 9.8 Å or more apart and hardly couple, so they would be paramagnetic at all but the lowest temperatures."]}, "run_times": {"this_property": ["r²SCAN+rVV10 single point with electric field gradients (66 atoms, 60 k-points, spin-polarised): 1.9 min on 16 vCPUs (AMD EPYC).", "r²SCAN+rVV10 single point (66 atoms, 60 k-points, spin-polarised): 7.5 min on 16 vCPUs (Intel Xeon).", "Together these used 2.5 vCPU-hours."]}}